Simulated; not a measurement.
{"material": "amorphous SiO₂/largely crystalline HfO₂ with an oxide layer of Rb", "family": "dipole layers between amorphous silica and largely crystalline hafnia", "design": {"dopant": "Rb", "codopant": null, "share": 50}, "added_cations_1e14_per_cm2": {"Rb": 7.26}, "method": "Learned potentials made this structure. NEP89 quenched the two films, and PET-MAD relaxed them, and then, with every mass set to 25 u, melted the middle of the stack at 5000 K, held it at 3200 K for 4.5 ps, cooled it to 1400 K in 9 ps and then to 100 K, and relaxed it. r²SCAN at 500 eV (PAW, Γ point, dipole correction) then relaxed it for up to 12 steps, towards 0.12 eV/Å. Atoms tagged 0 stayed where the potentials put them, and those tagged 2 moved as one body. The undoped stacks' and crystalline oxides' values were calculated beforehand in the DFT code, with the same PAW files. A threshold shift is the vacuum step of a blank, which is the same stack with a layer of HfO₂, less this stack's.", "check_against_measurements": "This method missed its check: for six elements, differences between mean shifts were 0.32 V off, where 0.25 was allowed and predicting no change gives 0.44. That supports a large change's direction, and not its size. The other quantities are unchecked. No measured shift was compared for Rb.", "limits": "There is no silicon channel, gate metal or fixed charge, and the layer was put at the interface by hand. The potentials have no explicit long-range electrostatics. PET-MAD's energies favour large dipoles more than r²SCAN's do, so it probably exaggerates differences between layers. The slab's free faces can set its gap. The melt's height is fixed by an assumed volume for each oxide, which the added thickness mostly repeats.", "note": "This is one small glass. Its step scatters from glass to glass by 0.6 to 1.2 V, depending on the layer, so only the mean of many is a prediction. A state's shares are as the DFT code divides it among the atoms, and another division would give other shares.", "zero_of_the_shifts": "The blank only adds HfO₂ to HfO₂, which should shift nothing, yet its vacuum step lies 0.26 ± 0.05 V from that of the stack with no layer, for an unknown cause. So the zero of these shifts is unsure by about that much, and those from the blank were mostly more negative than the measured ones.", "threshold_shift_of_all_cells_V": {"mean": -2.166, "standard_error": 0.126, "cells": 112, "mean_from_the_stack_with_no_layer": -1.906}, "r2SCAN": {"vacuum_step_hafnia_less_silica_eV": 1.323, "slab_gap_eV": 2.724, "highest_filled_state_shares": {"O": 0.95, "Si": 0.0, "Hf": 0.05, "Rb": 0.0}, "lowest_empty_state_shares": {"O": 0.67, "Si": 0.22, "Hf": 0.01, "Rb": 0.11}, "threshold_shift_V": -2.613, "largest_force_left_eV_per_angstrom": 0.097, "dopants": {"Rb": {"effective_coordination_number": 4.93, "oxygen_bond_angstrom": 2.835, "share_of_its_oxygens_on_Si": 0.5, "share_of_its_oxygens_on_Hf": 0.54}}, "Si_O_Si_bridges": 46, "oxygens_on_one_Si": 4, "O_O_bonds": 0}, "structure_from_the_learned_potentials": {"cell_angstrom": [10.5, 10.5, 30.0], "elements": "O Si O Si O O O Si Si Si Si O O O O O O O Si O O O O O O O O Si Si O O O Si Si Si Si O O O O O Si O Si Si O O Si O O O Si Si Si O O Si O O O O O O O O O O Si Si O O Si O O O Hf Hf O O O O Hf Hf O O Hf O O O Hf Hf O Hf O O O O O O Hf Hf Hf O Hf Hf O O O O O O O O O Hf Hf Hf O O O O Hf Hf O O O Hf O O Hf O Hf Hf O Hf O O O O Hf O O O O Rb O Rb Rb Rb Rb O Rb Rb O Rb O", "tags": "000111001000100001110011001000101100001100001110000111111100111110111110122111221122221221111121112222111211111111122221222222111121212122122222111111111111", "positions_angstrom": [[5.39, 8.342, 6.119], [2.246, 3.444, 6.203], [2.34, 6.485, 8.187], [3.547, 8.967, 11.226], [9.092, 5.109, 11.002], [6.245, 9.212, 13.574], [1.194, 2.421, 5.485], [0.856, 8.887, 6.702], [7.757, 4.337, 10.403], [4.861, 2.137, 6.818], [2.404, 6.354, 6.558], [0.125, 1.775, 7.81], [9.571, 9.584, 10.742], [1.341, 10.381, 6.264], [5.27, 7.155, 8.435], [6.27, 3.005, 6.83], [5.158, 4.375, 8.678], [3.235, 3.762, 10.159], [1.885, 1.153, 11.43], [5.979, 4.752, 14.141], [3.773, 2.955, 5.91], [7.704, 4.504, 8.713], [7.286, 0.623, 15.18], [5.585, 6.849, 12.591], [3.962, 6.274, 6.189], [1.108, 8.76, 8.299], [2.482, 8.017, 10.438], [6.443, 4.4, 7.682], [5.823, 9.786, 6.733], [7.312, 9.922, 6.144], [7.226, 0.318, 10.397], [1.628, 7.661, 5.963], [5.529, 5.227, 12.69], [6.778, 1.656, 11.15], [0.986, 2.712, 8.79], [5.941, 8.342, 9.29], [6.418, 5.698, 6.69], [5.719, 9.681, 8.362], [3.02, 0.011, 11.208], [0.203, 8.516, 12.946], [4.353, 1.982, 8.369], [0.433, 1.247, 6.307], [5.031, 0.62, 6.259], [8.786, 10.09, 6.697], [10.088, 9.808, 12.316], [5.007, 8.695, 10.575], [3.736, 8.606, 12.815], [1.553, 7.498, 9.201], [9.752, 8.802, 6.434], [9.444, 0.815, 5.845], [1.853, 4.984, 5.868], [2.746, 3.946, 11.672], [0.152, 5.117, 10.483], [5.088, 8.035, 13.61], [0.606, 0.612, 12.25], [2.482, 2.452, 12.29], [7.215, 0.067, 13.72], [5.403, 2.37, 10.649], [0.121, 3.906, 9.438], [8.699, 10.322, 8.312], [7.513, 8.315, 9.701], [6.508, 4.872, 11.356], [3.922, 4.73, 12.48], [0.376, 6.596, 9.88], [1.482, 1.735, 9.982], [2.088, 3.343, 7.802], [1.324, 4.805, 11.625], [8.308, 9.791, 9.771], [4.545, 3.113, 9.482], [7.932, 2.777, 10.836], [6.607, 1.28, 12.717], [5.295, 6.881, 6.833], [3.464, 9.784, 18.66], [7.775, 0.601, 24.51], [7.447, 9.351, 22.697], [4.745, 5.885, 20.424], [7.409, 0.566, 19.432], [8.55, 9.279, 19.093], [10.216, 0.606, 24.46], [4.918, 9.357, 22.501], [6.761, 7.411, 16.999], [2.253, 3.943, 18.086], [1.084, 4.101, 22.986], [2.524, 4.1, 24.512], [4.965, 7.606, 24.459], [8.92, 5.851, 24.086], [8.911, 0.678, 20.735], [7.775, 4.101, 24.515], [2.197, 2.351, 22.698], [10.031, 2.445, 20.322], [7.226, 7.664, 18.946], [3.41, 2.215, 18.514], [7.249, 3.879, 18.978], [8.834, 6.527, 19.129], [2.525, 0.6, 24.512], [1.004, 5.429, 18.709], [8.872, 4.159, 20.179], [0.91, 0.633, 20.88], [7.447, 2.352, 22.699], [3.669, 5.85, 24.087], [3.67, 9.35, 24.086], [6.334, 4.102, 22.987], [1.497, 3.708, 16.352], [10.323, 5.742, 20.286], [10.187, 9.492, 20.299], [2.197, 9.351, 22.698], [8.534, 2.172, 18.685], [6.259, 7.566, 20.802], [7.109, 4.386, 16.964], [0.787, 4.029, 20.957], [0.72, 9.886, 18.647], [6.111, 4.053, 20.806], [6.095, 0.607, 20.913], [3.604, 4.28, 20.056], [4.61, 2.476, 20.309], [1.084, 0.601, 22.987], [8.921, 2.352, 24.088], [10.216, 4.106, 24.456], [10.17, 2.358, 22.502], [0.518, 7.649, 20.776], [7.775, 7.601, 24.512], [1.085, 7.601, 22.984], [8.92, 9.351, 24.086], [2.524, 7.6, 24.51], [10.169, 9.36, 22.5], [10.168, 5.86, 22.501], [4.604, 9.4, 20.288], [0.87, 2.361, 18.818], [6.09, 9.49, 18.9], [5.694, 5.775, 16.604], [2.197, 5.85, 22.698], [2.185, 0.72, 19.227], [6.334, 7.601, 22.986], [3.57, 0.732, 20.73], [6.334, 0.6, 22.986], [4.717, 7.414, 15.026], [7.447, 5.85, 22.7], [10.216, 7.606, 24.457], [3.721, 7.543, 20.208], [3.67, 2.35, 24.088], [4.919, 2.357, 22.504], [4.965, 4.105, 24.459], [4.966, 0.603, 24.458], [4.918, 5.86, 22.502], [1.964, 6.741, 13.94], [3.902, 5.112, 17.117], [3.845, 2.888, 15.153], [10.033, 0.959, 16.647], [5.155, 9.89, 16.485], [9.745, 5.576, 16.676], [8.7, 10.248, 13.097], [2.227, 7.656, 17.895], [8.062, 3.139, 14.616], [5.997, 5.776, 18.801], [8.285, 7.31, 12.429], [6.06, 2.232, 18.911]]}, "structure_after_r2SCAN": {"cell_angstrom": [10.5, 10.5, 30.0], "elements": "O Si O Si O O O Si Si Si Si O O O O O O O Si O O O O O O O O Si Si O O O Si Si Si Si O O O O O Si O Si Si O O Si O O O Si Si Si O O Si O O O O O O O O O O Si Si O O Si O O O Hf Hf O O O O Hf Hf O O Hf O O O Hf Hf O Hf O O O O O O Hf Hf Hf O Hf Hf O O O O O O O O O Hf Hf Hf O O O O Hf Hf O O O Hf O O Hf O Hf Hf O Hf O O O O Hf O O O O Rb O Rb Rb Rb Rb O Rb Rb O Rb O", "tags": "000111001000100001110011001000101100001100001110000111111100111110111110122111221122221221111121112222111211111111122221222222111121212122122222111111111111", "positions_angstrom": [[5.39, 8.342, 6.119], [2.246, 3.444, 6.203], [2.34, 6.485, 8.187], [3.524, 9.025, 11.161], [9.098, 5.147, 11.007], [6.295, 9.282, 13.376], [1.194, 2.421, 5.485], [0.856, 8.887, 6.702], [7.785, 4.363, 10.383], [4.861, 2.137, 6.818], [2.404, 6.354, 6.558], [0.125, 1.775, 7.81], [9.617, 9.555, 10.701], [1.341, 10.381, 6.264], [5.27, 7.155, 8.435], [6.27, 3.005, 6.83], [5.158, 4.375, 8.678], [3.226, 3.73, 10.143], [1.89, 1.167, 11.418], [6.074, 4.944, 13.962], [3.773, 2.955, 5.91], [7.704, 4.504, 8.713], [7.325, 0.68, 15.095], [5.586, 6.944, 12.339], [3.962, 6.274, 6.189], [1.108, 8.76, 8.299], [2.472, 8.044, 10.409], [6.443, 4.4, 7.682], [5.823, 9.786, 6.733], [7.312, 9.922, 6.144], [7.267, 0.329, 10.378], [1.628, 7.661, 5.963], [5.534, 5.326, 12.528], [6.831, 1.682, 11.112], [0.986, 2.712, 8.79], [5.941, 8.342, 9.29], [6.418, 5.698, 6.69], [5.719, 9.681, 8.362], [3.042, 0.071, 11.106], [0.217, 8.45, 12.925], [4.353, 1.982, 8.369], [0.433, 1.247, 6.307], [5.031, 0.62, 6.259], [8.786, 10.09, 6.697], [10.124, 9.746, 12.281], [4.98, 8.747, 10.521], [3.722, 8.708, 12.74], [1.553, 7.498, 9.201], [9.752, 8.802, 6.434], [9.444, 0.815, 5.845], [1.853, 4.984, 5.868], [2.745, 3.956, 11.661], [0.154, 5.127, 10.482], [5.124, 8.129, 13.376], [0.652, 0.55, 12.235], [2.481, 2.462, 12.273], [7.275, 0.109, 13.642], [5.443, 2.372, 10.618], [0.121, 3.906, 9.438], [8.699, 10.322, 8.312], [7.51, 8.313, 9.689], [6.488, 4.902, 11.218], [3.945, 4.777, 12.39], [0.376, 6.592, 9.847], [1.45, 1.735, 9.975], [2.088, 3.343, 7.802], [1.327, 4.806, 11.602], [8.326, 9.768, 9.778], [4.553, 3.11, 9.486], [7.976, 2.804, 10.799], [6.673, 1.338, 12.673], [5.295, 6.881, 6.833], [3.482, 10.266, 18.118], [7.782, 1.098, 23.948], [7.454, 9.848, 22.135], [4.715, 6.373, 19.895], [7.423, 1.047, 18.849], [8.577, 9.733, 18.55], [10.223, 1.103, 23.897], [4.925, 9.854, 21.938], [6.893, 7.805, 16.44], [2.208, 4.404, 17.572], [1.092, 4.598, 22.423], [2.531, 4.597, 23.95], [4.972, 8.103, 23.897], [8.928, 6.348, 23.523], [8.908, 1.159, 20.157], [7.782, 4.598, 23.952], [2.205, 2.848, 22.136], [10.055, 2.912, 19.774], [7.241, 8.149, 18.405], [3.428, 2.684, 17.952], [7.302, 4.37, 18.517], [8.793, 6.948, 18.638], [2.532, 1.097, 23.95], [0.946, 5.906, 18.112], [8.894, 4.616, 19.72], [0.91, 1.129, 20.318], [7.454, 2.849, 22.136], [3.676, 6.347, 23.524], [3.677, 9.846, 23.523], [6.342, 4.6, 22.425], [1.578, 4.192, 15.769], [10.329, 6.213, 19.76], [10.194, 9.975, 19.762], [2.204, 9.848, 22.135], [8.563, 2.668, 18.126], [6.238, 8.082, 20.24], [7.217, 4.837, 16.521], [0.826, 4.507, 20.369], [0.748, 10.348, 18.114], [6.1, 4.55, 20.257], [6.107, 1.091, 20.328], [3.599, 4.757, 19.502], [4.628, 2.962, 19.762], [1.091, 1.098, 22.424], [8.928, 2.849, 23.525], [10.223, 4.603, 23.894], [10.177, 2.855, 21.939], [0.522, 8.128, 20.193], [7.783, 8.098, 23.949], [1.092, 8.098, 22.422], [8.927, 9.848, 23.524], [2.532, 8.097, 23.948], [10.176, 9.857, 21.938], [10.175, 6.357, 21.938], [4.641, 9.883, 19.754], [0.88, 2.812, 18.235], [6.103, 9.962, 18.32], [5.725, 6.156, 16.21], [2.204, 6.347, 22.135], [2.213, 1.195, 18.698], [6.341, 8.098, 22.424], [3.584, 1.216, 20.19], [6.341, 1.098, 22.423], [4.773, 7.501, 14.781], [7.454, 6.347, 22.137], [10.223, 8.103, 23.894], [3.715, 8.037, 19.655], [3.677, 2.847, 23.525], [4.927, 2.854, 21.941], [4.972, 4.602, 23.896], [4.973, 1.1, 23.896], [4.925, 6.357, 21.94], [2.173, 6.451, 14.226], [3.902, 5.487, 16.655], [4.236, 3.01, 15.258], [10.11, 1.203, 16.168], [4.997, 10.093, 16.006], [9.639, 6.247, 16.205], [8.746, 10.231, 13.038], [2.177, 8.147, 17.445], [8.085, 3.265, 14.614], [5.989, 6.276, 18.288], [8.363, 7.14, 12.978], [6.08, 2.737, 18.353]]}, "run_times": ["melt and quench of 2 cells with the learned potential PET-MAD, 64 runs (156 atoms): 2,021 to 5,232 s each on 4 vCPUs (AMD EPYC, Intel Xeon).", "r²SCAN relaxation, 121 runs (156 atoms): 140 to 1,164 s each on 16 vCPUs (AMD EPYC, Intel Xeon).", "HSE06 single point, 4 runs (156 atoms): 389 to 1,005 s each on 16 vCPUs (AMD EPYC, Intel Xeon)."]}